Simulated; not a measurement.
{"formula": "Ti3NbFe", "space_group": "C2/m", "property": "Bader charges", "method": {"name": "r²SCAN, with Bader's analysis of the density", "program": "our DFT code", "known_error": "In our tests on over 100 crystals, our DFT code's and VASP's mean charges of an element differed by 0.01 e in the median, and by about 0.3 e at most, in perchlorates, where our DFT code's match a calculation with all the electrons."}, "notes": ["Sites are numbered by element in the order of the structure's list, and are given only where an element's atoms differ by 0.05 e or more.", "A Bader charge is not an oxidation state: in a salt it's usually smaller, and in an alloy it also counts how the atoms share the space.", "Our own script averages the atoms' charges, and gives any maximum of the density on a bond between two like atoms of a non-metal or metalloid to those atoms.", "Electrons between the atoms, as in an electride, count as an atom's unless the density has a maximum there.", "The remaining notes are on the crystal's structure and ground state.", "r²SCAN puts the magnetic metals Cr, Fe and Co too low in energy beside many of their compounds, so one that has been made can seem unstable, most of all where that element is among its competing phases.", "r²SCAN can give a metal moments that are too large, or that the real one lacks, and can choose the wrong order."], "structure": {"cell": {"a": 12.592, "b": 5.382, "c": 4.98, "beta": 108.1}, "sites": [["Ti", "4i", 0.202, 0, 0.4248], ["Ti", "8j", 0.1392, 0.2536, 0.863], ["Nb", "4i", 0.4311, 0, 0.6901], ["Fe", "2a", 0, 0, 0], ["Fe", "2c", 0, 0, 0.5]], "relaxed_in": "r²SCAN", "starting_structure": "a calculated one from the Alexandria database"}, "values": {"mean_charges_e": {"Ti": 0.62, "Nb": -0.52, "Fe": -1.34}, "charges_of_unlike_sites_e": {"Ti1": 0.78, "Ti2": 0.54}, "mean_basin_volumes_Å3": {"Ti": 13.7, "Nb": 21.7, "Fe": 17.2}}, "ground_state": {"method": "r²SCAN", "program": "our DFT code", "energy_above_hull_meV_per_atom": 92, "magnetic_order": "antiferromagnetic"}, "run_times": {"this_property": ["Our DFT code, r²SCAN single point with Bader charges (20 atoms, 288 k-points, spin-polarised): 1.8 min on 16 vCPUs (Intel Xeon)."]}}